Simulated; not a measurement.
{"step": "CH3CHCH2* → CH3CHCH* + H*", "face": "RuAl(110)", "about": "Part of a network of reactions for the thermal atomic layer deposition of RuAl on itself. The slab was cut from the crystal at rev-vdW-DF2's lattice (a = 2.993 Å), and is 6.3 Å thick, with its lowest 50% of atoms held and Al and Ru outermost. In rev-vdW-DF2 its surface energy is 42% above that of the lowest face that was tried, (100), at chemical potentials midway between those of the film's equilibria with its two neighbouring solids. In rev-vdW-DF2's tests of this slab with Cl, CO and an adatom, a finer k-mesh than the energies' moved an energy of adsorption by up to 0.007 eV (0.4%), a wider cell (where the site was the same) by 0.01 eV (0.6%), and more held layers by 0.05 eV (2.7%), where the percentages are of those energies' mean size. The clean slab has no moment in rev-vdW-DF2, but r²SCAN+rVV10 has a magnetic state that is 1 meV an atom lower, which isn't used.", "method": "Plane-wave PAW DFT in our DFT code. rev-vdW-DF2 made the structures and vibrations, from starts that learned potentials proposed, and r²SCAN+rVV10, optB88-vdW and RPBE are single points on those structures. optB88-vdW is close kin to rev-vdW-DF2, so their agreement shows little, and RPBE has no dispersion, so it binds large fragments too weakly. A star marks what is adsorbed. Each fragment is alone in its cell on a clean face, where a film that grows is crowded and rough. Energies are electronic, with no zero-point energy unless they say so. The slab is Al32Ru32, with its lowest 32 atoms held, in a cell of 1.01 nm² by 25 Å, with a dipole correction. Its k-mesh is 2×2 shifted for structures and 3×3 for energies, which are extrapolated from a Gaussian smearing of 0.2 eV. Each energy had a search for lower electronic states. rev-vdW-DF2's also tested for a magnet, and the other methods have spin only where it found one. Wavenumbers are with the slab held still, so by the reduced mass the stretch of a bond to one of its atoms is too low, by up to about half where that atom is much the lighter. Reactants and products are each at their lowest found, and apart, from runs that aren't among those timed here. Free molecules and solids were relaxed in rev-vdW-DF2 too, in cells and meshes of their own, and each method has one cutoff for them and the slab. Atoms count as bonded within 1.22 times the sum of their covalent radii plus 0.1 Å, and hollows of different stacking aren't told apart.", "search": "The learned potential PET-MAD began 18 scans and 40 guesses with the bonds half made, and refined the lowest, which it also tried at 24 other places. Another learned potential climbed from 32 copies of the lowest tops. DFT tried 2 of the lowest paths, and a lower one may exist. Moves between sites and conformers are taken to be faster than the step. One calculator jumped between all these structures, which is the likely cause of any warning on its trajectory's energy.", "known_errors": ["Against 15 barriers of small molecules on Ru, Rh, Ir and NiAl, derived from measurements (three are those of functionals that match molecular beams, one of them RPBE), the mean absolute error was 0.41 eV (46% of the mean size) in rev-vdW-DF2, 0.50 (55%) in r²SCAN+rVV10, 0.35 (39%) in optB88-vdW and 0.16 (18%) in RPBE. On average rev-vdW-DF2 put the 7 from the gas 0.56 eV (77%) too low, the 5 splittings on the surface 0.29 eV (31%) too low and the 3 recombinations 0.28 eV (22%) too high. In rev-vdW-DF2, 29 differences between them of over 0.2 eV (0.87 on average) were 58% off, and 86% had the right sign. So rev-vdW-DF2 missed our pass mark (0.2 eV and 25%, with differences under 50% off and 85% right in sign). RPBE met it. Trends between faces are barely tested. No measured case had a halogen, a precursor or a large ligand, or was on Mo or a silicide.", "A random 162 steps were searched again on PET-MAD alone, about three times as hard and from another seed. In rev-vdW-DF2 its top was over 0.1 eV lower (about 14% of a typical barrier) in 24, and that much higher in 11. Only 10 of the lower ones were converged saddles that lead to the products, and those were at most 0.5 eV lower.", "As a test of the program alone, VASP made r²SCAN+rVV10 single points on the same structures for 1099 steps of smaller fragments without spin. Its barriers differed from our DFT code's by a mean 0.004 eV (0.6% of their mean size), and by at most 0.03."], "outcome": "The top is a saddle that was converged on DFT's forces, with a negative curvature along its mode. DFT relaxations from its two sides gave the structures before and after it. Those could stop at 0.05 eV/Å, so either may be a shelf and no true minimum.", "top_above_the_reactants_eV": {"rev-vdW-DF2": 0.24, "r²SCAN+rVV10": 0.25, "optB88-vdW": 0.29, "RPBE": 0.27, "range": "0.05 eV, 19% of their mean size (0.05 eV without RPBE)"}, "top_above_the_free_molecule_eV": {"rev-vdW-DF2": -1.12, "r²SCAN+rVV10": -1.3, "optB88-vdW": -0.98, "RPBE": -0.19, "range": "1.11 eV, 124% of their mean size (0.32 eV without RPBE)", "signs": "agree"}, "reaction_energy_eV": {"rev-vdW-DF2": -0.22, "r²SCAN+rVV10": -0.32, "optB88-vdW": -0.17, "RPBE": -0.19, "range": "0.15 eV, 67% of their mean size (0.15 eV without RPBE)", "signs": "agree"}, "rates": {"about": "By transition-state theory, at kT/h over the highest in free energy of the top and the two sides, with no tunnelling, diffusion or count of equivalent paths. Where two fragments meet, a constant is per site, and is to be multiplied by both coverages. The adsorbate's atoms vibrate harmonically on a rigid slab, with imaginary modes and those under 50 cm⁻¹ raised to that, which understates the entropy of what is loosely bound.", "°C": [200, 300, 400], "forward": {"rev-vdW-DF2_zero_point_change_to_the_top_eV": -0.13, "rev-vdW-DF2_prefactor_over_the_top_at_300_°C_per_s": "8.4e+12", "log10_rate_constant_per_s": {"rev-vdW-DF2": [11.6, 11.9, 12.1], "r²SCAN+rVV10": [11.5, 11.8, 12.1], "optB88-vdW": [11.1, 11.5, 11.7], "RPBE": [11.3, 11.6, 11.9], "range": [0.5, 0.4, 0.4], "range_without_RPBE": [0.5, 0.4, 0.4]}}, "backward": {"rev-vdW-DF2_zero_point_change_to_the_top_eV": -0.01, "rev-vdW-DF2_prefactor_over_the_top_at_300_°C_per_s": "1.1e+13", "log10_rate_constant_per_s": {"rev-vdW-DF2": [8.1, 9.0, 9.6], "r²SCAN+rVV10": [7.0, 8.1, 8.8], "optB88-vdW": [8.1, 9.0, 9.6], "RPBE": [8.2, 9.1, 9.7], "range": [1.2, 1.0, 0.9], "range_without_RPBE": [1.1, 0.9, 0.8]}}, "from_the_gas": {"about": "Of an ideal gas that is trapped at every collision, and then either leaves or takes this step, on 15 sites a nm².", "collisions_per_site_and_s_at_10_Pa": [12000.0, 11000.0, 10000.0], "log10_chance_per_collision": {"rev-vdW-DF2": [0.0, 0.0, 0.0], "r²SCAN+rVV10": [0.0, 0.0, 0.0], "optB88-vdW": [0.0, 0.0, 0.0], "RPBE": [-1.5, -1.9, -2.2], "range": [1.5, 1.9, 2.2], "range_without_RPBE": [0.0, 0.0, 0.0]}}}, "in_rev-vdW-DF2": {"apart": {"CH3CHCH2*": "C to 1 Al and 2 Ru; H to 1 Ru; C to 1 Ru", "CH3CHCH*": "C to 1 Al and 2 Ru; C to 1 Ru", "H*": "H to 2 Ru"}, "along_the_path": {"before": {"eV_against_the_top_on_the_structures_mesh": -0.26, "parting_C1–H3_Å": 1.15, "bonded": "C to 1 Al and 2 Ru; H to 1 Ru; C to 1 Ru"}, "top": {"eV_against_the_top_on_the_structures_mesh": 0.0, "parting_C1–H3_Å": 1.57, "bonded": "C to 1 Al and 2 Ru; H to 1 Ru; C to 1 Ru"}, "after": {"eV_against_the_top_on_the_structures_mesh": -0.53, "parting_C1–H3_Å": 2.91, "bonded": "C to 1 Al and 2 Ru; H to 2 Ru; C to 1 Ru"}}, "at_the_top": {"bonds_to_the_slab_Å": {"C1–Ru(s)": [2.13, 2.23], "C1–Al(s)": [2.3], "H3–Ru(s)": [1.67], "C4–Ru(s)": [2.21]}, "own_bonds_Å": {"C1–H2": 1.11, "C1–C4": 1.44, "C4–H5": 1.1, "C4–C6": 1.51, "C6–H7": 1.11, "C6–H8": 1.1, "C6–H9": 1.1}, "bader_charge_e": -0.58, "bader_charges_e": {"C1": -0.48, "H2": 0.01, "H3": -0.05, "C4": -0.1, "H5": 0.01, "C6": 0.03, "H7": 0.0, "H8": -0.0, "H9": 0.01}, "work_function_eV": {"clean": 4.91, "with_it": 4.53}, "d_band_centre_of_the_bonded_atoms_when_clean_eV": -0.83, "largest_move_of_a_slab_atom_Å": 0.16, "wavenumbers_cm-1": "771i 54 134 191 225 245 340 400 462 594 807 901 944 1006 1040 1175 1201 1335 1350 1422 1433 1802 2827 2908 2978 2999 3016", "structure_Å": "C1 0.00 0.00 1.61; H2 0.79 -0.60 2.10; H3 -1.22 -0.98 1.77; C4 -0.15 1.29 2.24; H5 -1.17 1.63 2.42; C6 0.83 1.73 3.31; H7 0.51 1.35 4.30; H8 1.84 1.36 3.11; H9 0.88 2.83 3.37; Al(s) 1.36 -0.83 -0.05; Ru(s) 0.42 1.61 0.13; Ru(s) -1.29 -0.78 0.11"}}, "notes": ["No barrier was sought between the gas and its adsorbed state."], "run_times": ["a search for a fragment's poses with the learned potential PET-MAD (73 atoms): 304 s on 16 vCPUs (AMD EPYC).", "a search for a step's saddles with the learned potential PET-MAD (73 atoms): 531 s on 16 vCPUs (Intel Xeon).", "rev-vdW-DF2 search for a saddle and its ends in our DFT code, with the learned potential PET-MAD choosing the steps (73 atoms): 697 s on 16 vCPUs (Intel Xeon).", "rev-vdW-DF2 relaxation of a slab in our DFT code (64 atoms): 22 s on 16 vCPUs (AMD EPYC).", "rev-vdW-DF2 single point on a slab in our DFT code, with a search for lower electronic states, 3 runs (64 to 73 atoms): 15 to 615 s each on 16 vCPUs (AMD EPYC, Intel Xeon).", "r²SCAN+rVV10 single point on a slab in our DFT code, with a search for lower electronic states, 2 runs (64 to 73 atoms): 129 to 202 s each on 16 vCPUs (AMD EPYC, Intel Xeon).", "optB88-vdW single point on a slab in our DFT code, with a search for lower electronic states, 2 runs (64 to 73 atoms): 29 to 33 s each on 16 vCPUs (AMD EPYC, Intel Xeon).", "RPBE single point on a slab in our DFT code, with a search for lower electronic states, 2 runs (64 to 73 atoms): 24 to 29 s each on 16 vCPUs (AMD EPYC).", "searches for saddles and their ends with a learned potential, and not DFT (73 atoms): 17 s on one shared H100.", "rev-vdW-DF2 force constants of an adsorbate by finite differences in our DFT code, 2 runs (73 atoms): 326 to 524 s each on 16 vCPUs (Intel Xeon)."]}